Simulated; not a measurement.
{"formula": "(NH4)2Cu(PO3F)2·2H2O", "space_group": "C2/m", "property": "electric field gradients and quadrupole couplings", "method": {"name": "r²SCAN+U+rVV10 (U = 3 eV on Cu)", "program": "dft", "known_error": "In our tests on 74 crystals, none a known magnet or with a U, 83 quadrupole couplings lay typically 10% from the measured ones, but small ones can be far off, and in four salts with nearly degenerate d orbitals Fe's Mössbauer splittings were mostly 1.6 to 3 times too large."}, "notes": ["The gradients are for atoms at rest. Vzz is the tensor's principal value of largest size. A coupling is the size of eQVzz/h, for the isotope's tabulated quadrupole moment Q (Stone, IAEA, INDC(NDS)-0833, 2021). A site's number counts its element's sites in the structure's order.", "The gradients are those of the magnetic state, whose order, uneven filling of the orbitals or slight distortion can give a site a gradient or an asymmetry that the structure's symmetry forbids. Where it makes a site's atoms differ, the largest is given. An NQR line leaves out the hyperfine field of that order, which would split it.", "Our tests had no ²H, and no ¹⁴N in a molecule. Where water or a CH₃, NH₃ or NH₄ group turns, a measured coupling is an average, and can be far smaller.", "The remaining notes are on the crystal's structure and ground state.", "In our tests on ten oxides and oxychlorides of divalent Cu, the gap in r²SCAN with a U missed measured ones by 0.4 eV on average, and was from 1.0 too narrow to 0.4 too wide.", "r²SCAN+U+rVV10 can choose the wrong magnetic order, or give one to a crystal that really has none."], "caution": "Some of these results are doubtful; see the notes after them.", "values": {"sites": {"N": {"Vzz_1e21_V_per_m2": -0.88, "asymmetry": 0.8, "isotope": "14N", "quadrupole_coupling_size_MHz": 0.436, "highest_NQR_line_MHz": 0.415}, "H1": {"Vzz_1e21_V_per_m2": 2.87, "asymmetry": 0.04, "isotope": "2H", "quadrupole_coupling_size_MHz": 0.199, "highest_NQR_line_MHz": 0.151}, "H2": {"Vzz_1e21_V_per_m2": 2.47, "asymmetry": 0.01, "isotope": "2H", "quadrupole_coupling_size_MHz": 0.171, "highest_NQR_line_MHz": 0.128}, "H3": {"Vzz_1e21_V_per_m2": 3.69, "asymmetry": 0.1, "isotope": "2H", "quadrupole_coupling_size_MHz": 0.255, "highest_NQR_line_MHz": 0.198}, "H4": {"Vzz_1e21_V_per_m2": 3.19, "asymmetry": 0.02, "isotope": "2H", "quadrupole_coupling_size_MHz": 0.22, "highest_NQR_line_MHz": 0.167}, "Cu": {"Vzz_1e21_V_per_m2": -25.0, "asymmetry": 0.06, "Vzz_axis": "at 88° to its shortest bond (to O)", "isotope": "63Cu", "quadrupole_coupling_size_MHz": 133, "highest_NQR_line_MHz": 66.7}, "P": {"Vzz_1e21_V_per_m2": 7.61, "asymmetry": 0.14}, "O1": {"Vzz_1e21_V_per_m2": -13.6, "asymmetry": 0.85, "isotope": "17O", "quadrupole_coupling_size_MHz": 8.41, "highest_NQR_line_MHz": 2.28}, "O2": {"Vzz_1e21_V_per_m2": 8.07, "asymmetry": 0.03, "isotope": "17O", "quadrupole_coupling_size_MHz": 5.0, "highest_NQR_line_MHz": 1.5}, "O3": {"Vzz_1e21_V_per_m2": 9.08, "asymmetry": 0.46, "isotope": "17O", "quadrupole_coupling_size_MHz": 5.62, "highest_NQR_line_MHz": 1.62}, "F": {"Vzz_1e21_V_per_m2": 16.5, "asymmetry": 0.0}}}, "structure": {"cell": {"a": 13.253, "b": 5.183, "c": 7.374, "beta": 114.52}, "sites": [["N", "4i", 0.3325, 0, 0.2267], ["H", "4i", 0.2476, 0, 0.1775], ["H", "4i", 0.3689, 0, 0.3817], ["H", "8j", 0.0247, 0.1507, 0.3568], ["H", "8j", 0.1427, 0.3418, 0.8269], ["Cu", "2a", 0, 0, 0], ["P", "4i", 0.3667, 0, 0.7749], ["O", "4i", 0.0203, 0, 0.7063], ["O", "4i", 0.4285, 0, 0.6428], ["O", "8j", 0.1207, 0.2579, 0.1018], ["F", "4i", 0.2387, 0, 0.6276]], "relaxed_in": "r²SCAN+U+rVV10 (U = 3 eV on Cu)", "starting_structure": "a measured one from the Crystallography Open Database"}, "ground_state": {"method": "r²SCAN+U+rVV10", "program": "dft", "energy_above_hull_meV_per_atom": 10, "magnetic_order": "antiferromagnetic"}, "notes_on_the_results": {"notes": ["By Löwdin's projections, Cu's d orbitals hold 9.20 electrons, and dxy + dx²−y² − (dxz + dyz)/2 − dz² is −0.76, with z along the axis of Vzz. These counts move charge from anions to cations, so they compare only between sites with like neighbours, and to about 0.03 electron. A positive imbalance makes Vzz more positive, but uneven p orbitals, which aren't counted, often outweigh it.", "Where the asymmetry is near 1, Vzz's sign and axis say little.", "The remaining notes are on the crystal's structure and ground state.", "The electrons with a U may settle in several states, and this is the lowest that a search found in this cell."]}, "run_times": {"this_property": ["r²SCAN+U+rVV10 single point with electric field gradients (54 atoms, 96 k-points, spin-polarised): 97 s on 16 vCPUs (AMD EPYC).", "r²SCAN+U+rVV10 single point (54 atoms, 96 k-points, spin-polarised): 2.2 min on 16 vCPUs (AMD EPYC).", "Together these used 61 vCPU-minutes."]}}